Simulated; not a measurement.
{"subject": "Diffusion of one Mo adatom on one layer of pseudomorphic Ru on Ta(110)", "series": ["Adatoms on one layer of pseudomorphic Ru on Ta(110), in which the adatom changes", "Mo adatoms on Ta(110), with a pseudomorphic cap beneath them, in which the cap changes"], "method": {"PBEsol": "Plane-wave PAW in the DFT code, with a cutoff of 420 eV (the middle of a smooth one), 3 × 3 k-points centred on Γ, Gaussian smearing of 0.15 eV extrapolated to zero, and a dipole correction. Sites and saddles were run without spin, unless a test of each found a lower magnetic state. Each site and saddle is converged to 0.03 eV/Å on DFT's own forces, and each saddle's DFT curvature along its path is negative or nearly zero, unless a doubt says otherwise. Forces had an SCF tolerance of 1e-6 eV an atom, which is looser than the default. Each energy had the default, and the program's search for lower electronic states. In a magnetic slab that search keeps the order of the slab's moments.", "r²SCAN+rVV10": "Converged in the same way at its own lattice constant (+0.4%), with a cutoff of 450 eV. Its points began at PBEsol's, and it had no search of its own for other sites or paths.", "RPBE": "Converged in the same way at its own lattice constant (+1.8%), with a cutoff of 420 eV. PBEsol's points didn't give its barriers, so it had a search of its own, from those paths.", "search": "The learned potential PET-MAD-S v1.6.0 and then PET-OMat-S v1.0.0, corrected to this case's 147 PBEsol points, proposed the structures. From 11 unlike places it found 10 sites and traced 36 paths between sites, and 6 exchanges with one surface atom, of which DFT followed the lowest if it came within about 0.6 eV of the hops. Every energy here is DFT's, but which sites a saddle joins, and the stability of each point in other directions, rest on that corrected potential.", "left_out": "The energies have no zero-point or thermal part, and no spin–orbit coupling. The cell is neutral, and the surface has no defects but those named."}, "known_errors": ["No measurement on a strained, capped, alloyed or partly covered metal was compared. Against 87 measured barriers on flat faces, mostly of metals, r²SCAN+rVV10's median error is 26% (0.08 eV), more often too high than too low, which misses our mark of 20%. Between cases that share an adatom or a substrate and differ by over 0.1 eV, it has the right order in 169 of 186 pairs, with a mean error of 47% of the mean difference. The measurements have errors too, and those of different laboratories sometimes differ severalfold. On the 67 that all three have, the median errors are 25% in r²SCAN+rVV10, 26% in PBEsol and 19% in RPBE.", "Against 26 measured adsorption energies of metal atoms, nearly all on metals, r²SCAN+rVV10's median error is 26% (0.53 eV; always guessing the measured median gives 15%), and it binds too strongly in 21. That misses our mark of 10%.", "A harder search from other starts, begun on another potential, was made for 24 random cases of this sort. It changed none of 31 barriers by over 0.03 eV, and 2 more had a value in only one of the searches. Rearranged structures are only met by chance, and it met one over 0.1 eV below the usual search's lowest in 1 of those cases. In one its lowest site was 1.6 eV (20%) higher.", "In 15 random cases on flat metals, two more layers with a finer k-mesh and more vacuum changed barriers by a mean of 0.01 eV (2% of their mean size) and at most 0.03 eV, and adsorption energies by a mean of 0.04 eV (1% or less of their mean size) and at most 0.14 eV. In 1 case the larger cell gave no barrier. In one more the two cells' lowest sites were unlike structures, 2.8 eV apart.", "In 11 random cases on flat metals, a wider cell changed barriers by a mean of 0.01 eV (3% of their mean size) and at most 0.07 eV, and adsorption energies by a mean of 0.04 eV (1% of their mean size) and at most 0.11 eV. In one more the two cells' lowest sites were unlike structures, 1.1 eV apart."], "meanings": "An adsorption energy is from the clean slab and the free atom, and is negative where the atom binds. A barrier for hopping is the highest saddle on the lowest route that was found from the adatom's lowest site to a copy of it, less that site's energy. A structure counts as rearranged, and not as a site, if an atom of the slab has left its place, or if the adatom lies over 2 Å below where it would touch the slab from above (by covalent radii).", "doubts": ["Some of these results are doubtful; see the notes after them."], "energies_eV": {"barrier for hopping, in the easiest direction": {"PBEsol": 0.548, "r²SCAN+rVV10": 0.535, "RPBE": 0.517}, "barrier for hopping, in any other direction": {"r²SCAN+rVV10": 0.654, "RPBE": 0.518}, "adsorption energy": {"PBEsol": -6.52, "r²SCAN+rVV10": -5.226, "RPBE": -4.972}, "adsorption energy in the rearranged structure": {"PBEsol": -6.555}}, "not_found": ["The barrier for exchange with a surface atom isn't given in PBEsol, as the search probably missed a lower route.", "The barrier for exchange with a surface atom isn't given in r²SCAN+rVV10, as the search probably missed a lower route.", "The barrier for exchange with a surface atom isn't given in RPBE, as the search probably missed a lower route."], "agreement_between_methods": ["The barrier for hopping spans 0.031 eV among these 3 methods, or 6% of their mean size.", "The adsorption energy spans 1.548 eV among these 3 methods, or 28% of their mean size.", "They agree on the sign of each energy that more than one of them gives."], "routes_in_PBEsol": {"barrier for hopping, in the easiest direction": "The route runs across [001]. On the corrected potential the route has 4 moves, of 0.2, 1.9, 1.2 and 0.2 Å, and advances by (-2.9, 0.0) Å. A move of under 0.3 Å is the surface's own rearrangement, such as a dimer's flip. At its highest saddle it is mostly the surface's atoms that move.", "barrier for hopping, in any other direction": "The route runs across [001]. On the corrected potential the route has 6 moves, of 1.2, 1.6, 1.6, 1.6, 1.2 and 0.2 Å, and advances by (0.9, 5.4) Å. A move of under 0.3 Å is the surface's own rearrangement, such as a dimer's flip."}, "sites_and_saddles_in_PBEsol": {"lowest site": {"place": "a long bridge (the lattice's own site)", "nearest_neighbours_A": "1 Ru at 2.35, 1 Ru at 2.40, 1 Ru at 2.42, 1 Ru at 2.54, 1 Ta at 2.87", "height_over_the_clean_slab's_outermost_atom_A": 1.11, "most_displaced_atom_of_the_slab": "Ru, by 0.64 Å", "adatom's_Bader_charge_e": 0.34, "adatom's_Hirshfeld_moment_muB": 0.0, "change_in_the_work_function_eV": -0.12, "atoms_around_the_adatom_A": "Mo 0.00 0.00 0.00; Ru 0.77 1.99 -0.98; Ru -1.26 -1.78 -1.01; Ru 1.78 -1.28 -1.04; Ru -2.04 1.13 -1.00; Ta -0.13 -0.03 -2.87; Ru 3.50 1.23 -1.12; Ta -1.04 2.65 -2.92; Ta 2.68 0.01 -3.09; Ta 0.76 -2.71 -2.99"}, "saddle of the hop in the easiest direction": {"energy_over_the_lowest_site_eV": 0.548, "nearest_neighbours_A": "1 Ru at 2.33, 1 Ru at 2.40, 1 Ru at 2.44, 1 Ta at 2.81, 1 Ta at 2.84", "height_over_the_clean_slab's_outermost_atom_A": 0.46, "most_displaced_atom_of_the_slab": "Ru, by 1.45 Å, with its neighbours 1 Mo at 2.33, 1 Ru at 2.39, 1 Ta at 2.55, 1 Ta at 2.59, 1 Ru at 2.69 Å", "adatom's_Bader_charge_e": 0.29, "adatom's_Hirshfeld_moment_muB": 0.0, "change_in_the_work_function_eV": 0.12, "adatom's_rough_share_of_the_motion_along_the_path": 0.17, "atoms_around_the_adatom_A": "Mo 0.00 0.00 0.00; Ru 1.12 -2.03 -0.24; Ru -0.19 2.36 -0.41; Ru -2.29 -0.75 -0.43; Ta -1.25 0.74 -2.41; Ta 1.58 0.72 -2.25; Ta -0.27 -1.94 -2.37; Ru 2.61 2.17 -0.45; Ru -3.03 1.92 -0.46; Ru 3.63 -0.51 -0.40; Ru -1.13 -3.48 -0.43; Ta 2.67 -1.95 -2.32"}, "saddle of the hop in another direction": {"nearest_neighbours_A": "1 Ru at 2.33, 1 Ru at 2.34, 1 Ru at 2.63, 1 Ru at 2.64, 1 Ta at 2.71, 1 Ta at 2.72", "height_over_the_clean_slab's_outermost_atom_A": 0.38, "most_displaced_atom_of_the_slab": "Ru, by 1.17 Å, with its neighbours 1 Mo at 2.33, 1 Ru at 2.41, 1 Ru at 2.46, 1 Ta at 2.67, 1 Ta at 2.85 Å", "adatom's_Bader_charge_e": 0.25, "adatom's_Hirshfeld_moment_muB": 0.0, "change_in_the_work_function_eV": 0.13, "adatom's_rough_share_of_the_motion_along_the_path": 0.58, "atoms_around_the_adatom_A": "Mo 0.00 0.00 0.00; Ru 2.25 -0.60 0.02; Ru -2.27 0.57 0.02; Ru 0.56 2.55 -0.34; Ru -0.59 -2.55 -0.34; Ta -0.54 1.34 -2.29; Ta 0.50 -1.38 -2.29; Ta 2.36 1.29 -2.11; Ta -2.38 -1.32 -2.11; Ru -2.27 2.99 -0.39; Ru 2.23 -3.03 -0.38"}, "saddle of the exchange, whose barrier isn't given": {"nearest_neighbours_A": "1 Ru at 2.32, 1 Ru at 2.46, 1 Ru at 2.48, 1 Ru at 2.50, 1 Ta at 2.66", "height_over_the_clean_slab's_outermost_atom_A": 0.83, "most_displaced_atom_of_the_slab": "Ru, by 1.31 Å, with its neighbours 1 Mo at 2.32, 1 Ru at 2.49, 1 Ru at 2.53, 1 Ta at 2.63, 1 Ru at 2.66 Å", "adatom's_Bader_charge_e": 0.29, "adatom's_Hirshfeld_moment_muB": 0.0, "change_in_the_work_function_eV": 0.09, "adatom's_rough_share_of_the_motion_along_the_path": 0.26, "atoms_around_the_adatom_A": "Mo 0.00 0.00 0.00; Ru -1.20 -1.97 -0.16; Ru -1.78 1.50 -0.80; Ru 1.33 1.98 -0.69; Ru 2.15 -1.02 -0.78; Ta 0.20 0.28 -2.63; Ru -3.45 -1.03 -0.82; Ta 1.06 -2.41 -2.68; Ta -2.62 0.22 -2.82; Ta -1.73 -2.47 -2.69; Ta -0.70 2.94 -2.71; Ta 3.02 0.31 -2.76; Ru 0.06 -4.02 -0.82"}, "end of the exchange": {"nearest_neighbours_A": "1 Ru at 2.37, 1 Ta at 2.52, 1 Ru at 2.55, 1 Ru at 2.58, 1 Ru at 2.86, 1 Ta at 2.91", "height_over_the_clean_slab's_outermost_atom_A": 0.25, "most_displaced_atom_of_the_slab": "Ru, by 2.10 Å, with its neighbours 1 Mo at 2.37, 1 Ru at 2.40, 1 Ru at 2.45, 1 Ru at 2.57, 1 Ta at 2.70 Å", "place": "in the place of the atom that it pushed out", "adatom's_Bader_charge_e": 0.32, "adatom's_Hirshfeld_moment_muB": 0.0, "change_in_the_work_function_eV": 0.06, "atoms_around_the_adatom_A": "Mo 0.00 0.00 0.00; Ru 1.20 1.88 0.80; Ta -0.67 -0.95 -2.23; Ru 1.28 -2.20 -0.23; Ru -2.54 0.38 -0.23; Ru -1.62 -2.35 -0.26; Ta 1.26 1.80 -1.90; Ru 3.09 0.42 -0.16; Ta -1.56 1.75 -2.14; Ta 2.18 -0.86 -2.16; Ru -0.62 3.19 -0.19"}, "other site 1": {"energy_over_the_lowest_site_eV": 0.001, "nearest_neighbours_A": "1 Ru at 2.35, 1 Ru at 2.40, 1 Ru at 2.42, 1 Ru at 2.54, 1 Ta at 2.87", "height_over_the_clean_slab's_outermost_atom_A": 1.11, "most_displaced_atom_of_the_slab": "Ru, by 0.79 Å", "adatom's_Bader_charge_e": 0.34, "adatom's_Hirshfeld_moment_muB": 0.0, "change_in_the_work_function_eV": -0.12, "atoms_around_the_adatom_A": "Mo 0.00 0.00 0.00; Ru 0.77 1.99 -0.98; Ru -1.26 -1.79 -1.01; Ru 1.78 -1.28 -1.04; Ru -2.03 1.13 -1.00; Ta -0.13 -0.03 -2.87; Ru 3.51 1.23 -1.12; Ta -1.04 2.65 -2.93; Ta 2.68 0.01 -3.09; Ta 0.76 -2.71 -2.99"}, "other site 2": {"energy_over_the_lowest_site_eV": 0.002, "place": "a long bridge (the lattice's own site)", "nearest_neighbours_A": "1 Ru at 2.35, 1 Ru at 2.40, 1 Ru at 2.43, 1 Ru at 2.53, 1 Ta at 2.87", "height_over_the_clean_slab's_outermost_atom_A": 1.11, "most_displaced_atom_of_the_slab": "Ru, by 0.55 Å", "adatom's_Bader_charge_e": 0.34, "adatom's_Hirshfeld_moment_muB": 0.0, "change_in_the_work_function_eV": -0.12, "atoms_around_the_adatom_A": "Mo 0.00 0.00 0.00; Ru 1.62 1.40 -0.98; Ru -1.28 -1.77 -1.00; Ru -1.79 1.26 -1.04; Ru 1.74 -1.53 -1.01; Ta 0.01 -0.12 -2.87; Ru -0.01 3.72 -1.13; Ta 2.84 -0.08 -2.93; Ta -0.89 2.54 -3.09; Ta -2.81 -0.18 -2.99"}, "other site 3": {"energy_over_the_lowest_site_eV": 0.002, "nearest_neighbours_A": "1 Ru at 2.35, 1 Ru at 2.40, 1 Ru at 2.42, 1 Ru at 2.54, 1 Ta at 2.87", "height_over_the_clean_slab's_outermost_atom_A": 1.11, "most_displaced_atom_of_the_slab": "Ru, by 0.85 Å", "adatom's_Bader_charge_e": 0.34, "adatom's_Hirshfeld_moment_muB": 0.0, "change_in_the_work_function_eV": -0.12, "atoms_around_the_adatom_A": "Mo 0.00 0.00 0.00; Ru 1.61 1.40 -0.98; Ru -1.27 -1.77 -1.00; Ru -1.80 1.25 -1.04; Ru 1.75 -1.53 -1.01; Ta 0.02 -0.13 -2.87; Ru -0.01 3.73 -1.13; Ta 2.85 -0.08 -2.93; Ta -0.88 2.53 -3.09; Ta -2.81 -0.18 -2.99"}, "rearranged structure": {"energy_over_the_lowest_site_eV": -0.036, "nearest_neighbours_A": "1 Ru at 2.38, 1 Ru at 2.51, 1 Ta at 2.52, 1 Ru at 2.73, 1 Ta at 2.97", "height_over_the_clean_slab's_outermost_atom_A": 0.19, "most_displaced_atom_of_the_slab": "Ru, by 2.13 Å, with its neighbours 1 Mo at 2.38, 1 Ru at 2.39, 1 Ru at 2.44, 1 Ta at 2.57, 1 Ta at 2.90, 1 Ta at 3.00 Å", "adatom's_Bader_charge_e": 0.23, "adatom's_Hirshfeld_moment_muB": 0.0, "change_in_the_work_function_eV": 0.15, "atoms_around_the_adatom_A": "Mo 0.00 0.00 0.00; Ru 2.17 0.95 0.22; Ru -2.50 0.22 -0.13; Ta -0.65 -1.10 -2.17; Ru 1.14 -2.48 -0.11; Ta 1.30 1.67 -2.09; Ru -1.65 -2.47 -0.20; Ru -0.53 2.97 -0.18; Ta -1.51 1.62 -2.09; Ta 2.22 -1.04 -1.89; Ru 2.46 3.34 -0.13; Ru 4.14 -0.39 0.18; Ta -3.46 -1.00 -2.15"}}, "in_the_other_searches": {"RPBE": {"lowest site": {"place": "a long bridge (the lattice's own site)", "nearest_neighbours_A": "1 Ru at 2.38, 1 Ru at 2.43, 1 Ru at 2.46, 1 Ru at 2.56, 1 Ta at 2.91", "size_of_the_adatom's_moment_muB": 0.0}, "saddle of the easiest hop": {"nearest_neighbours_A": "1 Ru at 2.37, 1 Ru at 2.44, 1 Ru at 2.47, 1 Ta at 2.85, 1 Ta at 2.88", "size_of_the_adatom's_moment_muB": 0.0}}}, "clean_surface": {"work_function_eV": {"PBEsol": 4.49, "r²SCAN+rVV10": 4.37, "RPBE": 4.17}, "top_layer's_d_band_centre_from_the_Fermi_level_eV": {"PBEsol": {"Ru": -1.21}}, "largest_Hirshfeld_moment_of_an_atom_muB": {"PBEsol": 0.0, "r²SCAN+rVV10": 0.78, "RPBE": 0.0}}, "free_atom": {"moment_muB": {"PBEsol": 6.0, "r²SCAN+rVV10": 6.0, "RPBE": 6.0}}, "notes_on_the_results": {"doubts": ["The search met a structure in which the atom has gone beneath the surface, or displaced or reacted with its atoms, and which is 0.04 eV lower in PBEsol and 0.04 eV lower in RPBE. So any barriers are those of a metastable adatom, and the barrier to that structure, which wasn't calculated, may be lower.", "In PBEsol and RPBE a path between sites that is lower than the hop leads down into a rearranged structure, on the corrected potential. It wasn't counted as a hop, so the atom may well sink or react before it hops, and no rates are given.", "The separate search in RPBE gave a lower barrier for hopping in any other direction. Its saddle isn't quite PBEsol's, so the difference may be a missed path's, and not the functional's.", "For the saddle of the hop in another direction, the program warned in r²SCAN+rVV10 that it couldn't confirm the electronic state as the lowest.", "The clean slab is magnetic in r²SCAN+rVV10 (up to 0.78 μB on an atom), but not in PBEsol and RPBE. That magnetism may be an error of the functional, which its values then carry.", "The clean slab takes another structure in PBEsol and RPBE than in r²SCAN+rVV10, so their values are for unlike surfaces."]}, "run_times": ["r²SCAN+rVV10 relaxation of a bulk metal in the DFT code (1 atoms): 12 s on 8 vCPUs (AMD EPYC).", "r²SCAN+rVV10 relaxation of a clean slab (64 atoms): 2,377 s on 16 vCPUs (AMD EPYC).", "PBEsol relaxation of a bulk metal in the DFT code (1 atoms): 8 s on 8 vCPUs (AMD EPYC).", "PBEsol relaxation of a clean slab, 2 runs (64 atoms): 88 to 425 s each on 16 vCPUs (AMD EPYC).", "search for sites and paths on the learned potential PET-MAD-S v1.6.0 (65 atoms): 380 s on 8 vCPUs (AMD EPYC).", "PBEsol single points that steer the search in the DFT code, 13 runs (65 atoms): 51 to 450 s each on 16 vCPUs (AMD EPYC, Intel Xeon).", "search for sites and paths on the learned potential PET-OMat-S v1.0.0, corrected to the DFT points so far, 3 runs (65 atoms): 337 to 807 s each on 8 vCPUs (AMD EPYC, Intel Xeon).", "PBEsol points that settle a minimum, and its search for lower states, in the DFT code, 9 runs (65 atoms): 395 to 1,611 s each on 16 vCPUs (AMD EPYC, Intel Xeon).", "PBEsol points that settle a saddle, and its search for lower states, in the DFT code, 5 runs (65 atoms): 565 to 920 s each on 16 vCPUs (AMD EPYC, Intel Xeon).", "search for sites and paths on the learned potential PET-OMat-S v1.0.0, corrected to the DFT points so far, 44 runs (65 atoms): 241 to 1,662 s each on 16 vCPUs (AMD EPYC, Intel Xeon).", "PBEsol single point of a clean slab, with the search for lower states, in the DFT code (64 atoms): 488 s on 16 vCPUs (AMD EPYC).", "PBEsol states of a free atom in the DFT code (1 atoms): 10 s on 8 vCPUs (AMD EPYC).", "PBEsol single points for the adatom's vibrations in the DFT code, 2 runs (65 atoms): 310 to 559 s each on 16 vCPUs (Intel Xeon).", "r²SCAN+rVV10 single point of a clean slab, with the search for lower states, in the DFT code (64 atoms): 788 s on 16 vCPUs (Intel Xeon).", "r²SCAN+rVV10 states of a free atom in the DFT code (1 atoms): 25 s on 8 vCPUs (AMD EPYC).", "r²SCAN+rVV10 points that settle a saddle, and its search for lower states, in the DFT code, 4 runs (65 atoms): 5,140 to 6,961 s each on 16 vCPUs (AMD EPYC, Intel Xeon, Intel Xeon 6975P-C).", "r²SCAN+rVV10 points that settle a minimum, and its search for lower states, in the DFT code, 2 runs (65 atoms): 2,328 to 4,496 s each on 16 vCPUs (AMD EPYC, Intel Xeon).", "RPBE relaxation of a bulk metal in the DFT code (1 atoms): 9 s on 8 vCPUs (AMD EPYC).", "RPBE relaxation of a clean slab, 2 runs (64 atoms): 101 to 519 s each on 16 vCPUs (AMD EPYC).", "RPBE single point of a clean slab, with the search for lower states, in the DFT code (64 atoms): 1,254 s on 16 vCPUs (Intel Xeon).", "RPBE states of a free atom in the DFT code (1 atoms): 9 s on 8 vCPUs (AMD EPYC).", "RPBE points that settle a saddle, and its search for lower states, in the DFT code, 10 runs (65 atoms): 600 to 1,858 s each on 16 vCPUs (AMD EPYC, AMD EPYC 9755, Intel Xeon).", "RPBE points that settle a minimum, and its search for lower states, in the DFT code, 12 runs (65 atoms): 499 to 1,651 s each on 16 vCPUs (AMD EPYC, AMD EPYC 9755, Intel Xeon).", "RPBE single points that steer the search in the DFT code, 12 runs (65 atoms): 69 to 411 s each on 16 vCPUs (AMD EPYC, Intel Xeon, Intel Xeon 6975P-C).", "RPBE points that settle a minimum, and its search for lower states, in the DFT code, 14 runs (65 atoms): 39 to 80 s each on one H100.", "RPBE points that settle a saddle, and its search for lower states, in the DFT code, 14 runs (65 atoms): 35 to 78 s each on one H100.", "RPBE single points that steer the search in the DFT code, 14 runs (65 atoms): 10 to 24 s each on one H100.", "PBEsol single points that steer the search in the DFT code, 7 runs (65 atoms): 10 to 18 s each on one H100.", "PBEsol points that settle a saddle, and its search for lower states, in the DFT code, 6 runs (65 atoms): 44 to 103 s each on one H100.", "PBEsol points that settle a minimum, and its search for lower states, in the DFT code, 5 runs (65 atoms): 38 to 81 s each on one H100.", "r²SCAN+rVV10 points that settle a saddle, and its search for lower states, in the DFT code, 2 runs (65 atoms): 135 to 166 s each on one H100."]}